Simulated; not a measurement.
{"formula": "LiNb3O8", "space_group": "C2/c", "property": "lattice thermal conductivity", "of": {"temperature_K": 300}, "method": {"name": "the phonons' Boltzmann equation with three-phonon, four-phonon and isotope scattering, and wave-like tunnelling between branches, on forces from r²SCAN", "program": "The DFT code, phono3py 4.13 and FourPhonon 1.3, with our own scripts for the force constants", "known_error": "In our test of r²SCAN near 300 K on 7 crystals with such strongly damped phonons, it was typically a factor of 1.4 from the measured value, and mostly too low."}, "notes": ["The crystal is taken as perfectly ordered, and any mixing of its elements on one kind of site, as in a solid solution, would usually lower the conductivity, and greatly if their masses differ widely.", "The conductivity is a mean over directions, for the perfect lattice as it is at 0 K, whether or not that survives to this temperature.", "The force constants were fitted to the forces in 70 randomly displaced supercells, with Born charges found by perturbation theory with r²SCAN.", "The strongest bonds set the cubic forces' share, which says little of a loosely held atom.", "The carriers' medians are weighted by the heat that each mode carries, and that of the free path needn't be the product of the other two. These medians follow whichever modes still carry the heat, so more scattering can raise them.", "Branches are counted from the lowest at each wavevector.", "The phonons' mesh has 270 wavevectors, and a listed mode's share of the heat is that of all its equivalent wavevectors together. The modes nearest Γ also stand for the longer waves that the mesh misses, so their shares, and those of the lowest frequencies, depend on the mesh.", "Tunnelling between branches is in the conductivity, and is left out of the shares of the heat and of the medians.", "The grains' walls are taken to scatter every phonon. The values by axis within one grain have the bulk crystal's tunnelling.", "An element's sites are numbered in the order in which the structure lists them.", "Wavevectors q are in the reciprocal axes of the conventional cell.", "The remaining notes are on the crystal's structure and ground state.", "In a wide-gap oxide of Ti, V, Nb, Ta, Mo or W, the gap in r²SCAN is typically 0 to 15% below the measured edge of absorption, by our tests."], "caution": "Some of these results are doubtful; see the notes after them.", "structure": {"cell": {"a": 9.47, "b": 11.601, "c": 5.021, "beta": 90.96}, "sites": [["Li", "4e", 0, 0.1607, 0.25], ["Nb", "4e", 0, 0.6622, 0.25], ["Nb", "8f", 0.237, 0.0908, 0.7494], ["O", "8f", 0.1154, 0.197, 0.6016], ["O", "8f", 0.1182, 0.3202, 0.074], ["O", "8f", 0.1311, 0.4363, 0.5779], ["O", "8f", 0.1469, 0.0493, 0.0656]], "relaxed_in": "r²SCAN", "starting_structure": "a guess, made by putting other elements into another crystal's structure, and relaxing or resizing it with learned potentials"}, "values": {"conductivity_W_per_m_K": 2.6, "conductivity_by_axis_W_per_m_K": {"a": 2.5, "b": 2.1, "c": 3.1}, "principal_conductivities_W_per_m_K": [2.1, 2.4, 3.2], "isotopically_pure_conductivity_W_per_m_K": 2.6, "conductivity_in_100_nm_grains_W_per_m_K": 2.2, "conductivity_by_axis_within_one_100_nm_grain_W_per_m_K": {"a": 2.1, "b": 1.8, "c": 2.6}, "frequency_below_which_heat_is_carried_in_100_nm_grains_cm-1": {"50%": 68, "90%": 271}, "percent_of_heat_by_the_lowest_three_branches_in_100_nm_grains": 62, "lattice_thermal_diffusivity_mm2_per_s": 0.95, "isochoric_heat_capacity_MJ_per_m3_K": 2.71, "heat_carriers": {"median_free_path_nm": 17, "median_speed_km_per_s": 3.0, "median_lifetime_ps": 4.7, "percent_of_heat_capacity_that_carries_half_the_heat": 0.64}, "frequency_below_which_heat_is_carried_cm-1": {"50%": 61, "90%": 227}, "percent_of_heat_by_frequency_cm-1": {"0 to 50": 41, "50 to 100": 32, "100 to 150": 10, "150 to 200": 4, "200 to 250": 3, "250 to 300": 2, "300 to 350": 2, "350 to 400": 2, "over 400": 4}, "percent_of_heat_by_branch": {"1": 26, "2": 23, "3": 20, "4": 6, "5": 3, "6": 3, "7 to 72": 20}, "modes_that_carry_the_most_heat": [{"branch": 3, "at": "q = (1/5, 0, 0)", "equivalent_wavevectors": 2, "frequency_cm-1": 44, "speed_km_per_s": 5.9, "lifetime_ps": 13, "percent_of_heat": 3.9}, {"branch": 3, "at": "q = (0, 0, 1/9)", "equivalent_wavevectors": 2, "frequency_cm-1": 47, "speed_km_per_s": 6.0, "lifetime_ps": 9.9, "percent_of_heat": 3.4}, {"branch": 1, "at": "q = (1/5, 1/3, 0)", "equivalent_wavevectors": 4, "frequency_cm-1": 35, "speed_km_per_s": 2.9, "lifetime_ps": 20, "percent_of_heat": 3.4}, {"branch": 1, "at": "q = (0, 0, 1/9)", "equivalent_wavevectors": 2, "frequency_cm-1": 25, "speed_km_per_s": 3.4, "lifetime_ps": 24, "percent_of_heat": 2.6}, {"branch": 2, "at": "q = (0, 1/3, 0)", "equivalent_wavevectors": 2, "frequency_cm-1": 35, "speed_km_per_s": 3.3, "lifetime_ps": 18, "percent_of_heat": 2.5}, {"branch": 2, "at": "q = (1/5, 0, −1/9)", "equivalent_wavevectors": 2, "frequency_cm-1": 36, "speed_km_per_s": 3.1, "lifetime_ps": 29, "percent_of_heat": 2.4}, {"branch": 1, "at": "q = (1/5, 0, 1/9)", "equivalent_wavevectors": 2, "frequency_cm-1": 32, "speed_km_per_s": 3.1, "lifetime_ps": 27, "percent_of_heat": 2.1}, {"branch": 3, "at": "q = (0, 1/3, 0)", "equivalent_wavevectors": 2, "frequency_cm-1": 54, "speed_km_per_s": 5.4, "lifetime_ps": 5.5, "percent_of_heat": 2.1}], "heat_capacity_weighted_anharmonic_linewidth_percent_of_frequency": 4.4, "cubic_forces_at_classical_thermal_displacements_percent_of_harmonic": 14, "four_phonon_percent_of_heat_carrying_phonons_scattering": 14, "tunnelling_percent_of_conductivity": 25}, "ground_state": {"method": "r²SCAN", "program": "dft", "energy_above_hull_meV_per_atom": 0, "magnetic_order": "none"}, "notes_on_the_results": {"notes": ["The direction of the lowest principal value lies along b.", "The conductivity would be 14% higher without four-phonon scattering, and unchanged in the relaxation-time approximation.", "Our own correction for the longest sound waves, which phono3py's mesh samples poorly, gives 13% of the conductivity.", "Tunnelling isn't calculated again for the mean values without four-phonon scattering, with one isotope of each element and in grains, but is held at 0.64 W/(m K).", "By the fitted force constants, the lowest optical mode at Γ is 73 cm⁻¹, with 93% of its kinetic energy on Nb (68% on Nb2 and 24% on Nb1); and the lowest mode of the waves that double the cell, at q = (1/2, 1/2, 0), is 55 cm⁻¹, with 74% of its kinetic energy on Nb (48% on Nb2 and 26% on Nb1) and 25% on O.", "At 300 K its phonons are strongly damped. Heat then also shifts their frequencies, which is left out, and can change the value by a third or more.", "A separate calculation of its harmonic spectrum, by frozen waves, found no imaginary mode at its own wavevectors."]}, "run_times": {"this_property": ["Drawing of randomly displaced supercells: 3 s on 4 vCPUs (Intel Xeon).", "r²SCAN single point, 68 runs: from 7 s (120 atoms, 2 k-points) to 29 s (120 atoms, 2×2×2 k-mesh) on 16 vCPUs (AMD EPYC), summing to 18 min.", "r²SCAN single point, 6 runs (72 atoms, 4 k-points): 19 to 21 s each on 4 vCPUs (AMD EPYC), summing to 2.0 min.", "r²SCAN DFPT permittivity and Born charges with their ground state (24 atoms, 36 k-points, further k-points of its own for the field's response): 18 s on 16 vCPUs (AMD EPYC).", "phono3py and FourPhonon, phonon Boltzmann transport with three-phonon scattering and randomly sampled four-phonon processes, after a fit of force constants to given forces (24 atoms, 270 three-phonon q-points): 7.8 min on 16 vCPUs (Intel Xeon).", "Together these used 7.0 vCPU-hours."]}}